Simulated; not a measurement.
{"formula": "Y12Co5Sn", "space_group": "Immm", "property": "electric field gradients and quadrupole couplings", "method": {"name": "r²SCAN", "program": "dft", "known_error": "In our tests on 74 crystals, none a known magnet or with a U, 83 quadrupole couplings lay typically 10% from the measured ones, but small ones can be far off, and in four salts with nearly degenerate d orbitals Fe's Mössbauer splittings were mostly 1.6 to 3 times too large."}, "notes": ["The gradients are for atoms at rest. Vzz is the tensor's principal value of largest size. A coupling is the size of eQVzz/h, for the isotope's tabulated quadrupole moment Q (Stone, IAEA, INDC(NDS)-0833, 2021). A site's number counts its element's sites in the structure's order.", "Spin–orbit coupling is left out, which can move the gradients at and beside Sn. In our tests it moved some heavy elements' by next to nothing, and Bi's in Bi₂Se₃ by over half.", "The gradients are those of the magnetic state, whose order, uneven filling of the orbitals or slight distortion can give a site a gradient or an asymmetry that the structure's symmetry forbids. Where it makes a site's atoms differ, the largest is given. An NQR line leaves out the hyperfine field of that order, which would split it.", "The remaining notes are on the crystal's structure and ground state.", "r²SCAN can give a metal moments that are too large, or that the real one lacks, and can choose the wrong order."], "caution": "Some of these results are doubtful; see the notes after them.", "values": {"sites": {"Y1": {"Vzz_1e21_V_per_m2": 4.36, "asymmetry": 0.57}, "Y2": {"Vzz_1e21_V_per_m2": -3.0, "asymmetry": 0.37}, "Y3": {"Vzz_1e21_V_per_m2": -6.27, "asymmetry": 0.03}, "Co1": {"Vzz_1e21_V_per_m2": -4.73, "asymmetry": 0.17, "Vzz_axis": "along a", "isotope": "59Co", "quadrupole_coupling_size_MHz": 48.0, "highest_NQR_line_MHz": 10.3}, "Co2": {"Vzz_1e21_V_per_m2": -3.89, "asymmetry": 0.34, "Vzz_axis": "along a", "isotope": "59Co", "quadrupole_coupling_size_MHz": 39.5, "highest_NQR_line_MHz": 8.36}, "Co3": {"Vzz_1e21_V_per_m2": 6.26, "asymmetry": 0.87, "Vzz_axis": "along c (towards a neighbouring Co)", "isotope": "59Co", "quadrupole_coupling_size_MHz": 63.6, "highest_NQR_line_MHz": 12.5}, "Sn": {"Vzz_1e21_V_per_m2": 3.9, "asymmetry": 0.79}}}, "structure": {"cell": {"a": 9.458, "b": 9.548, "c": 9.903}, "sites": [["Y", "8l", 0, 0.1966, 0.2126], ["Y", "8m", 0.304, 0, 0.3144], ["Y", "8n", 0.2892, 0.1835, 0], ["Co", "2a", 0, 0, 0], ["Co", "4g", 0, 0.3822, 0], ["Co", "4j", 0.5, 0, 0.1092], ["Sn", "2c", 0.5, 0.5, 0]], "relaxed_in": "r²SCAN", "starting_structure": "a calculated one from the Alexandria database"}, "ground_state": {"method": "r²SCAN", "program": "dft", "energy_above_hull_meV_per_atom": 0, "magnetic_order": "antiferromagnetic"}, "notes_on_the_results": {"notes": ["By Löwdin's projections, Co1's d orbitals hold 7.80 electrons, and dxy + dx²−y² − (dxz + dyz)/2 − dz² is 0.00, with z along the axis of Vzz; Co2's d orbitals hold 7.94 electrons, and dxy + dx²−y² − (dxz + dyz)/2 − dz² is −0.02, with z along the axis of Vzz; Co3's d orbitals hold 7.95 electrons, and dxy + dx²−y² − (dxz + dyz)/2 − dz² is +0.15, with z along the axis of Vzz. These counts move charge from anions to cations, so they compare only between sites with like neighbours, and to about 0.03 electron. A positive imbalance makes Vzz more positive, but uneven p orbitals, which aren't counted, often outweigh it.", "At Y1, Y2, Y3 and Sn, a coarser mesh of k-points may change the gradient by up to a quarter, or by 0.04 × 10²¹ V/m² where it is small.", "Where the asymmetry is near 1, Vzz's sign and axis say little."]}, "run_times": {"this_property": ["r²SCAN single point with electric field gradients, 2 runs (36 atoms, spin-polarised): 3.5 min (54 k-points) and 5.4 min (108 k-points) on 16 vCPUs (AMD EPYC).", "r²SCAN single point (36 atoms, 96 k-points, spin-polarised): 6.4 min on 16 vCPUs (AMD EPYC).", "Together these used 4.1 vCPU-hours."]}}